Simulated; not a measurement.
{"formula": "Li8N2Se", "space_group": "I4_1md", "property": "point defect", "of": {"defect": "N vacancy"}, "method": {"name": "HSE06 supercell at one k-point, with the atoms held where r²SCAN left them after a search in PBEsol, and corrected for its size", "program": "VASP 6.6.1, with our DFT code for the band gap and the permittivities, and pydefect 0.10.1 for the correction", "known_error": "Seven anion vacancies' levels were 0.5 eV from measured ones on average."}, "notes": ["Charges from +3 to −1 were calculated, in a supercell of 88 atoms whose images lie 9.9 Å apart. There, at one mean-value k-point, away from Γ, VASP relaxed eleven defect structures with PBEsol, and then, with r²SCAN, the best at each charge that the defect held. A relaxation stops, often at its first step in the second functional, once it is predicted to gain under 4 meV more in the first or 8 meV in the second, and that gain is counted. One that runs out of steps may have up to 50 meV left. The size correction (after Kumagai and Oba) uses a static permittivity of 18.5 to 18.6 by axis.", "The remaining notes are on the crystal's structure and ground state.", "The gap in r²SCAN is typically 20 to 30% too narrow, by our tests."], "caution": "Some of these results are doubtful; see the notes after them.", "structure": {"cell": {"a": 7.02, "c": 9.897}, "sites": [["Li", "4a", 0, 0, 0], ["Li", "4a", 0, 0, 0.4229], ["Li", "8b", 0, 0.1533, 0.1935], ["Li", "16c", 0.1881, 0.2353, 0.5584], ["N", "8b", 0, 0.2685, 0.3841], ["Se", "4a", 0, 0, 0.7349]], "relaxed_in": "r²SCAN", "starting_structure": "a calculated one from the Materials Project"}, "values": {"host_band_gap_eV": 3.0, "stable_charges": [3, 2, 1, 0], "transition_levels": [{"charges": "+3/+2", "above_valence_band_eV": 0.49, "below_conduction_band_eV": 2.52}, {"charges": "+2/+1", "above_valence_band_eV": 1.1, "below_conduction_band_eV": 1.9}, {"charges": "+1/0", "above_valence_band_eV": 2.93, "below_conduction_band_eV": 0.07}]}, "ground_state": {"method": "r²SCAN", "program": "our DFT code", "energy_above_hull_meV_per_atom": 0, "magnetic_order": "none"}, "notes_on_the_results": {"notes": ["VASP then ran HSE06 on five of the defect's structures and on the perfect cell, with the atoms held. Those are the states that were stable in r²SCAN or might become so, and the hybrid hasn't tested any other charge. The valence-band top is the perfect cell's highest level, moved by r²SCAN's step from its k-point to the true top, and the gap of 3.0 eV is HSE06's by our DFT code.", "As the Fermi level rises through the gap, the defect's charge goes from +3 to +2, then +1, then 0. (+3/+2) lies 0.49 eV above the valence-band top and 2.52 eV below the conduction-band bottom. (+2/+1) lies 1.10 eV above the valence-band top and 1.90 eV below the conduction-band bottom. (+1/0) lies 2.93 eV above the valence-band top and 0.07 eV below the conduction-band bottom. No negative state was found to be stable in the gap (though the crossing (0/−1) lies only 0.32 eV inside the conduction band).", "Counting from the valence-band top, the study from r²SCAN's energies, in the same gap, has (+3/+2) at 0.59 eV; (+2/+1) at 1.24 eV; (+1/0) at 2.94 eV.", "At a charge of +3, its 9 nearest Li (at first 1.92 to 2.18 Å away) move by 0.1 to 0.7 Å outwards. At a charge of +2, with one unpaired electron, its 9 nearest Li (at first 1.92 to 2.18 Å away) move by 0.1 to 0.6 Å outwards. At a charge of +1, its 9 nearest Li (at first 1.92 to 2.18 Å away) move by up to 0.3 Å outwards and 0.1 Å inwards. At a charge of 0, with one unpaired electron and 60% of the atoms' spin on seven Li, its 9 nearest Li (at first 1.92 to 2.18 Å away) move by up to 0.4 Å outwards and 0.1 Å inwards.", "HSE06 often makes so wide a gap too narrow, by a few tenths of an eV or, in the widest, by over 2 eV, so levels may lie further from one edge or both than is given, and one just inside the true gap may be missed."]}, "run_times": {"this_property": ["Our DFT code, r²SCAN single point (22 atoms, 75 k-points): 10 s on 4 vCPUs (Intel Xeon).", "Our DFT code, HSE06 single point with band energies (22 atoms, 75 k-points, bands at 4 k-points): 1.8 min on 16 vCPUs (Intel Xeon).", "Our DFT code, r²SCAN single point with band energies (22 atoms, 75 k-points, bands at 4 k-points): 12 s on 4 vCPUs (Intel Xeon).", "Our DFT code, r²SCAN DFPT Γ-point phonons, permittivity and Born charges with their ground state (22 atoms, 75 k-points, further k-points of its own for the field's response): 41 s on 16 vCPUs (AMD EPYC).", "pydefect, finite-size charge corrections, 18 runs: 2 to 4 s each on 4 vCPUs (AMD EPYC), summing to 44 s.", "Its runs, timed or not, include those on the perfect crystal, and the semilocal search for the defect's structures."]}}